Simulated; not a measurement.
{"film": "amorphous TiO₂", "guest": "Zr", "method": "Plane-wave PAW DFT in our DFT code, at Γ, in fixed periodic cells with one added atom of the guest. Many starts were proposed by a learned potential, and r²SCAN found every structure here, with a cutoff of 330 eV, coarse grids and a held total spin. Energies are single points at those structures, with a free spin and the program's search for lower electronic states, in r²SCAN, r²SCAN+rVV10 and PBEsol at 570 eV, and in HSE06 and DD-PBE0 at 510 eV. (The cutoffs are smooth, and the program's warnings quote their upper ends, 10% higher.) Another method may prefer another site, spin or path than r²SCAN's. DD-PBE0 is PBE0 with 1/ε∞ of exact exchange, here 0.18. A full shell with a wide gap was tested for a magnetic state only in r²SCAN. There is no spin–orbit coupling, and no thermal or zero-point term. A cell's highest filled and lowest empty Kohn–Sham levels are given where they lie at the guest, shifted for its images, which can put them outside the gap.", "cells": "The film is modelled by 6 periodic cells, with no surface, which were chosen from 8 for a low energy and a wide gap. First the learned potential PET-MAD-S 1.6 quenched them from the melt at a median rate of about 50 K/ps, with springs to keep hot anions from pairing. r²SCAN, in an earlier build of our DFT code, then aged each by keeping whichever of over 100 local disturbances lowered it, and r²SCAN+rVV10 relaxed it to zero stress. This record uses 3 of them.", "check_against_measurements": "We found no measured energy of solution or charge level to check these against. Ten ions' bonds in silica, two silicate glasses and As₂Se₃ were a mean of 3.7% from those in X-ray absorption, and mostly too long, which missed our mark of 3%. The measured ions have compensating charges nearby, which these lack, and six are in a glass of another composition.", "known_errors": "Cells scatter by a median 0.14 eV, and in 10 trials another seed's first search moved the stablest energy by a mean of 0.15 eV (each about 6% of a typical one), and at worst by 0.65 eV. In cells four times as large, 9 energies at charge +1 moved by a mean of 0.02 eV (about 1%), 16 at +2 by 0.10 eV (2%), and 10 at higher charges by 0.25 eV (5%), and at worst by 0.53 eV. About a tenth of charged sites have a potential that is centred away from the guest, and can be further off. VASP's r²SCAN, at the same structures, differed from 21 energies of solution by a mean of 0.04 eV (1.5%). A search twice as hard found a site over 0.1 eV lower for 16 of 81 charges, and ended that much higher for 3. Real films have rarer and deeper sites, and other defects, than a few small cells do, and their density may differ.", "film_alone": {"atoms_in_a_cell": {"O": 72, "Ti": 36}, "density_g_per_cm3": 3.83, "r²SCAN_permittivity_at_Γ_as_a_median_of_three_cells": {"static": 33.0, "optical": 5.44}, "gap_at_Γ_eV": {"r²SCAN": 3.01, "r²SCAN+rVV10": 3.01, "PBEsol": 2.63, "HSE06": 4.2, "DD-PBE0": 4.3}}, "definitions": "An energy of solution is that of moving one atom from its own crystal (hcp Zr, relaxed in each semilocal method on a dense mesh), or from the vacuum, to the lowest site found in a cell. Any electrons go to or from the middle of that method's gap. A real contact sets another Fermi level, and each eV higher adds the charge × 1 eV, so a negative energy needn't mean that the metal dissolves. A charge is the whole cell's, and needn't be the guest's oxidation state. Its images are corrected by Kumagai and Oba's scheme. Charges from 0 to +4 were tried. A learned potential relaxed over 100 starts in a cell, in its voids and its bonds, and at each charge r²SCAN relaxed the lowest few and some others. In cell 1 r²SCAN also started from low sites found there for Sn, Ti and Ru. In cell 2 r²SCAN also started from low sites found there for Pt, W and Mn. In cell 3 r²SCAN also started from low sites found there for Mo, Sn and Pt. The guest replaces no atom, so a slow reaction with the film could end lower. A charge has values only if r²SCAN leaves no loose electron, hole or spin in the film in at least half of the cells, though the film's own bonds may take up or give a pair of electrons. A level under 0 or over the gap lies in a band. Two of the film's atoms count as bonded up to 0.33 Å over their covalent radii's sum, unless both are Si, Ge, B or P and they share two or more N, O or C neighbours. A bond is listed as broken or made only if their distance also changes by over 0.5 Å, and a metal's contacts with metals, Si or Ge aren't listed.", "stablest_charge_at_mid-gap": {"r²SCAN": "+4", "r²SCAN+rVV10": "+4", "PBEsol": "+4", "HSE06": "+4", "DD-PBE0": "+4"}, "its_mean_energy_of_solution_eV": {"from_its_crystal": {"r²SCAN": -9.65, "r²SCAN+rVV10": -9.83, "PBEsol": -8.92}, "from_the_free_atom": {"r²SCAN": -15.32, "r²SCAN+rVV10": -15.78, "PBEsol": -15.71, "HSE06": -15.73, "DD-PBE0": -15.45}}, "references'_moments_μB": {"the_free_atom": 4.0}, "methods_agree_on": {"the_sign_from_its_crystal": true, "the_sign_from_the_free_atom": true}, "by_charge": {"+4": {"mean_from_its_crystal_eV": {"r²SCAN": -9.65, "r²SCAN+rVV10": -9.83, "PBEsol": -8.92}, "mean_from_the_free_atom_eV": {"r²SCAN": -15.32, "r²SCAN+rVV10": -15.78, "PBEsol": -15.71, "HSE06": -15.73, "DD-PBE0": -15.45}, "r²SCAN_lowest_sites": {"cell 1": {"from_its_crystal_eV": -9.39, "charge_correction_in_that_eV": 0.51, "film's_bonds_changed": {"broken": {"Ti–O": 11}, "made": {"Ti–O": 11}}, "neighbours_Å": "O 2.05, O 2.08, O 2.11, O 2.12, O 2.26, O 2.37, O 2.38", "guest's_Bader_charge_e": 2.72, "cell's_moment_μB": 0, "atoms_within_3.6_Å_of_the_guest_xyz": "O -1.26 -1.25 1.02; O -0.15 -1.17 -1.72; O 0.52 2.03 -0.16; O 1.89 -0.10 -0.96; O 1.03 -1.87 0.76; O 0.25 0.45 2.31; O -1.86 1.39 -0.51; Ti 1.60 -1.15 -2.49; Ti -0.19 -1.91 2.54; O 2.84 0.07 1.47; Ti -0.87 2.68 -1.52; Ti 2.96 -1.49 0.18; O 0.42 2.16 -2.76; Ti 0.47 -3.54 0.14"}, "cell 2": {"from_its_crystal_eV": -9.72, "charge_correction_in_that_eV": 0.58, "film's_bonds_changed": {"broken": {"Ti–O": 3}, "made": {"Ti–O": 2}}, "neighbours_Å": "O 2.01, O 2.09, O 2.20, O 2.20, O 2.22, O 2.33, O 2.35, O 2.74", "guest's_Bader_charge_e": 2.69, "cell's_moment_μB": 0, "atoms_within_3.6_Å_of_the_guest_xyz": "O 0.19 1.75 -0.97; O -1.48 0.70 1.31; O -1.87 -0.06 -1.16; O 0.99 1.33 1.45; O 2.17 -0.47 0.07; O -0.91 -2.11 -0.38; O 0.66 -0.41 -2.21; O 0.87 -2.11 1.51; Ti 0.89 1.59 -2.57; Ti -3.09 0.69 0.40; Ti 2.46 -0.77 -1.94; Ti -1.86 -1.83 -2.00; Ti 2.79 1.05 1.40; Ti -0.34 2.32 2.45; Ti -0.90 -3.16 1.18; O -2.58 2.26 -0.78; O 2.65 1.20 -2.11"}, "cell 3": {"from_its_crystal_eV": -9.84, "charge_correction_in_that_eV": 0.65, "film's_bonds_changed": {"broken": {"Ti–O": 50}, "made": {"Ti–O": 51}}, "neighbours_Å": "O 2.02, O 2.10, O 2.11, O 2.15, O 2.23, O 2.31, O 2.43", "guest's_Bader_charge_e": 2.73, "cell's_moment_μB": 0, "atoms_within_3.6_Å_of_the_guest_xyz": "O 1.06 -0.19 1.71; O 1.92 -0.66 -0.55; O -1.30 -1.28 1.07; O 0.22 2.13 0.18; O -1.72 1.05 -0.95; O -0.32 -1.96 -1.17; O 0.59 0.61 -2.27; Ti -1.94 -2.42 -0.37; Ti -0.93 1.42 -2.85; Ti 1.78 -1.68 2.35; O -1.82 -0.51 -2.84; O 1.53 -2.96 0.75; Ti -1.67 2.98 -0.20; Ti 2.05 -2.49 -1.21; Ti 1.81 2.94 0.08; O -3.28 -1.08 -0.51; O -2.42 2.22 1.23"}}}}, "charges_with_no_value": {"0": "In r²SCAN an electron lies in the film, away from the guest, in most or all of the cells.", "+1": "In r²SCAN an electron lies in the film, away from the guest, in most or all of the cells.", "+2": "In r²SCAN an electron lies in the film, away from the guest, in most or all of the cells.", "+3": "In r²SCAN an electron lies in the film, away from the guest, in most or all of the cells."}, "run_times": ["the guest's starting places, by geometry alone, 3 runs: 5 to 6 s each on 4 vCPUs (AMD EPYC 9755).", "relaxations with a learned potential, and not DFT, 30 runs (109 atoms): 5 to 20 s each on one shared H100.", "relaxations at each charge, in r²SCAN at the searches' cutoff, in our DFT code, 3 runs (109 atoms): 78 to 83 s each on one H100.", "relaxations at each charge, in r²SCAN at the searches' cutoff, in our DFT code, 5 runs (109 atoms): 2 to 504 s each on 4 vCPUs (AMD EPYC 9755).", "single points in r²SCAN, then r²SCAN+rVV10, then PBEsol, with the search for lower states, in our DFT code, 6 runs (108 to 109 atoms): 77 to 175 s each on 8 vCPUs (AMD EPYC, AMD EPYC 9755).", "single points in HSE06, then DD-PBE0, with the search for lower states, in our DFT code, 3 runs (108 atoms): 14 to 15 s each on one H200.", "relaxations of the film with the guest taken out, in r²SCAN at the searches' cutoff, in our DFT code, 4 runs (108 atoms): 148 to 237 s each on 4 vCPUs (AMD EPYC 9755).", "single points in r²SCAN, with the search for lower states, in our DFT code, 2 runs (108 atoms): 91 to 168 s each on 8 vCPUs (AMD EPYC 9755).", "single points in HSE06, then DD-PBE0, with the search for lower states, in our DFT code, 3 runs (109 atoms): 15 to 22 s each on one H100.", "the free atom in r²SCAN, in our DFT code (1 atoms): 1,480 s on 8 vCPUs (AMD EPYC 9755).", "the free atom in r²SCAN+rVV10, in our DFT code (1 atoms): 1,393 s on 8 vCPUs (AMD EPYC 9755).", "the free atom in PBEsol, in our DFT code (1 atoms): 1,204 s on 8 vCPUs (AMD EPYC 9755).", "the free atom in HSE06, in our DFT code (1 atoms): 2,988 s on 8 vCPUs (AMD EPYC 9755).", "the free atom in DD-PBE0, in our DFT code (1 atoms): 1,629 s on 8 vCPUs (AMD EPYC 9755).", "the guest's own crystal, relaxed in r²SCAN, in our DFT code (2 atoms): 22 s on 8 vCPUs (AMD EPYC 9755).", "the guest's own crystal, relaxed in r²SCAN+rVV10, in our DFT code (2 atoms): 23 s on 8 vCPUs (AMD EPYC 9755).", "the guest's own crystal, relaxed in PBEsol, in our DFT code (2 atoms): 19 s on 8 vCPUs (AMD EPYC 9755)."]}